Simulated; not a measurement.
{"material": "amorphous SiO₂/largely crystalline HfO₂ with an oxide layer of 50% Be and 50% Ge", "family": "dipole layers between amorphous silica and largely crystalline hafnia", "design": {"dopant": "Be", "codopant": "Ge", "share": 50}, "added_cations_1e14_per_cm2": {"Be": 3.63, "Ge": 3.63}, "method": "Learned potentials made this structure. NEP89 quenched the two films, and PET-MAD relaxed them, and then, with every mass set to 25 u, melted the middle of the stack at 5000 K, held it at 3200 K for 4.5 ps, cooled it to 1400 K in 9 ps and then to 100 K, and relaxed it. r²SCAN at 500 eV (PAW, Γ point, dipole correction) then relaxed it for up to 12 steps, towards 0.12 eV/Å. Atoms tagged 0 stayed where the potentials put them, and those tagged 2 moved as one body. The undoped stacks' and crystalline oxides' values were calculated beforehand in the DFT code, with the same PAW files. A threshold shift is the vacuum step of a blank, which is the same stack with a layer of HfO₂, less this stack's.", "check_against_measurements": "This method missed its check: for six elements, differences between mean shifts were 0.32 V off, where 0.25 was allowed and predicting no change gives 0.44. That supports a large change's direction, and not its size. The other quantities are unchecked. No measured shift was compared for Be. No measured shift was compared for Ge.", "limits": "There is no silicon channel, gate metal or fixed charge, and the layer was put at the interface by hand. The potentials have no explicit long-range electrostatics. PET-MAD's energies favour large dipoles more than r²SCAN's do, so it probably exaggerates differences between layers. The slab's free faces can set its gap. The melt's height is fixed by an assumed volume for each oxide, which the added thickness mostly repeats.", "note": "This is one small glass. Its step scatters from glass to glass by 0.6 to 1.2 V, depending on the layer, so only the mean of many is a prediction. A state's shares are as the DFT code divides it among the atoms, and another division would give other shares.", "zero_of_the_shifts": "The blank only adds HfO₂ to HfO₂, which should shift nothing, yet its vacuum step lies 0.26 ± 0.05 V from that of the stack with no layer, for an unknown cause. So the zero of these shifts is unsure by about that much, and those from the blank were mostly more negative than the measured ones.", "threshold_shift_of_all_cells_V": {"mean": 0.158, "standard_error": 0.072, "cells": 126, "mean_from_the_stack_with_no_layer": 0.423}, "r2SCAN": {"vacuum_step_hafnia_less_silica_eV": -2.026, "slab_gap_eV": 3.498, "highest_filled_state_shares": {"O": 0.94, "Si": 0.06, "Hf": 0.0, "Ge": 0.0, "Be": 0.0}, "lowest_empty_state_shares": {"O": 0.49, "Si": 0.01, "Hf": 0.41, "Ge": 0.09, "Be": 0.01}, "threshold_shift_V": 0.507, "largest_force_left_eV_per_angstrom": 0.103, "dopants": {"Be": {"effective_coordination_number": 3.35, "oxygen_bond_angstrom": 1.603, "share_of_its_oxygens_on_Si": 0.29, "share_of_its_oxygens_on_Hf": 0.79}, "Ge": {"effective_coordination_number": 4.42, "oxygen_bond_angstrom": 1.785, "share_of_its_oxygens_on_Si": 0.33, "share_of_its_oxygens_on_Hf": 0.67}}, "Si_O_Si_bridges": 41, "oxygens_on_one_Si": 14, "O_O_bonds": 0}, "structure_from_the_learned_potentials": {"cell_angstrom": [10.5, 10.5, 29.0], "elements": "O Si O Si O O O Si O O Si Si O O Si Si O Si O Si O O O O O O Si O O Si Si O Si O O O O O O O O O Si O Si Si Si Si O O O O O O O O Si Si O O O O Si Si O O Si O O O O Si O O Hf O Hf O O O O O O O Hf Hf O Hf O O O O O O O O O O O Hf O Hf O O O Hf Hf O Hf O Hf O O O O Hf O O O O O Hf Hf Hf O Hf O Hf O O O O O Hf Hf O Hf Hf Hf O Hf O Hf O Ge Be O Ge O O O Ge O O O Ge O Be O O O Be O Be", "tags": "10011010111001110001011000111001110010000001100101111000100010110011111012112111111111122212211122222221211122212221212122211111222121122221112211111111111111111111", "positions_angstrom": [[7.496, 0.389, 10.639], [8.084, 5.656, 6.922], [2.458, 1.23, 8.118], [1.647, 0.199, 12.244], [4.178, 6.294, 10.287], [4.621, 7.228, 5.827], [2.069, 2.796, 10.276], [8.967, 0.831, 7.506], [3.514, 10.237, 17.712], [4.016, 8.14, 12.226], [1.654, 2.907, 11.865], [7.81, 8.662, 7.124], [7.625, 8.585, 8.757], [8.832, 5.481, 11.292], [3.38, 6.83, 11.612], [6.859, 9.495, 9.911], [8.011, 5.58, 8.55], [2.859, 3.557, 6.089], [8.404, 7.239, 6.595], [3.218, 5.272, 14.292], [5.014, 1.647, 7.565], [1.844, 7.082, 11.058], [0.644, 0.325, 11.018], [6.356, 9.006, 6.492], [0.539, 3.223, 8.287], [4.599, 8.04, 8.29], [6.891, 1.789, 11.301], [9.378, 3.84, 9.734], [3.395, 5.665, 12.748], [5.016, 5.669, 6.241], [3.93, 6.607, 8.717], [6.835, 8.571, 11.245], [1.252, 7.367, 9.568], [3.11, 3.199, 12.514], [9.648, 1.973, 6.558], [4.716, 5.544, 7.819], [3.26, 0.299, 11.938], [10.43, 6.488, 9.274], [6.643, 5.344, 6.157], [5.637, 10.237, 9.08], [2.336, 6.854, 8.474], [2.965, 3.714, 7.701], [6.07, 1.26, 8.712], [3.929, 3.842, 14.922], [5.102, 7.118, 15.985], [10.417, 3.417, 6.768], [4.815, 8.59, 6.761], [1.011, 9.055, 14.706], [9.85, 0.458, 8.801], [9.365, 8.973, 10.955], [8.292, 7.718, 13.355], [0.236, 3.7, 12.016], [2.12, 9.388, 15.891], [3.967, 4.629, 5.494], [7.546, 1.38, 8.065], [0.984, 8.976, 9.366], [8.205, 8.776, 12.155], [3.644, 0.997, 6.976], [3.87, 9.921, 6.546], [9.304, 4.615, 6.537], [1.349, 1.629, 12.924], [1.226, 3.705, 5.786], [9.187, 5.481, 9.653], [9.248, 3.853, 11.346], [8.76, 9.914, 6.719], [3.258, 1.998, 5.729], [10.324, 9.918, 9.98], [6.529, 6.833, 15.364], [6.026, 2.285, 9.991], [8.123, 2.762, 11.791], [1.569, 9.351, 13.182], [2.073, 2.758, 8.653], [5.234, 1.124, 15.698], [3.28, 9.154, 21.684], [8.498, 3.879, 18.235], [8.926, 8.019, 19.852], [1.528, 8.04, 21.97], [1.551, 7.841, 19.794], [10.312, 7.765, 17.736], [4.017, 10.228, 14.093], [8.208, 8.848, 15.778], [8.395, 5.418, 19.552], [5.187, 2.52, 19.858], [8.132, 1.158, 15.324], [3.444, 1.255, 19.352], [3.046, 6.327, 19.304], [1.756, 2.549, 19.724], [10.278, 0.126, 23.072], [8.527, 4.224, 23.498], [5.026, 4.224, 23.506], [4.799, 7.713, 19.837], [8.53, 1.418, 23.447], [1.53, 9.478, 23.496], [4.548, 5.035, 19.527], [3.897, 6.48, 15.143], [1.341, 5.176, 19.368], [10.277, 9.154, 21.683], [8.526, 9.476, 23.498], [5.027, 6.667, 23.449], [3.279, 5.374, 23.074], [10.275, 1.377, 21.488], [3.28, 0.123, 23.075], [1.525, 6.668, 23.441], [1.904, 4.072, 17.128], [1.524, 1.42, 23.445], [10.43, 1.171, 19.348], [10.155, 6.456, 19.358], [8.591, 0.093, 19.487], [6.778, 0.124, 23.075], [3.28, 3.904, 21.684], [8.526, 2.788, 21.972], [8.379, 2.64, 19.884], [6.774, 3.905, 21.685], [3.28, 1.377, 21.492], [5.028, 9.475, 23.502], [0.916, 6.064, 16.344], [6.772, 6.628, 21.493], [4.042, 2.692, 17.811], [6.775, 9.156, 21.682], [10.313, 2.819, 18.229], [10.277, 6.626, 21.488], [8.526, 8.039, 21.972], [6.776, 5.373, 23.076], [1.493, 9.062, 18.03], [7.259, 2.216, 17.636], [8.668, 9.034, 18.099], [1.713, 0.048, 19.456], [5.268, 8.916, 18.25], [1.53, 4.226, 23.498], [3.279, 6.627, 21.491], [5.031, 1.418, 23.451], [5.145, 10.482, 19.61], [8.529, 6.665, 23.442], [4.087, 1.745, 13.441], [6.353, 6.136, 19.303], [10.279, 3.902, 21.683], [5.028, 8.037, 21.973], [1.529, 2.788, 21.971], [10.279, 5.374, 23.071], [2.265, 7.069, 17.497], [6.871, 1.173, 19.448], [10.376, 10.279, 17.778], [5.027, 2.787, 21.975], [6.776, 1.379, 21.491], [8.725, 10.136, 14.679], [3.739, 9.472, 12.757], [6.995, 7.831, 18.3], [3.734, 10.343, 15.844], [0.534, 7.573, 15.051], [8.213, 10.2, 13.021], [2.831, 1.526, 15.5], [3.111, 3.066, 16.347], [4.861, 8.79, 16.178], [9.827, 5.281, 17.384], [6.812, 10.276, 17.651], [6.796, 1.076, 16.396], [4.894, 6.757, 17.591], [1.222, 3.674, 18.617], [5.832, 1.704, 12.548], [10.43, 10.241, 14.854], [1.684, 5.153, 14.754], [5.084, 3.723, 18.759], [6.484, 4.457, 18.195], [7.673, 7.645, 14.774]]}, "structure_after_r2SCAN": {"cell_angstrom": [10.5, 10.5, 29.0], "elements": "O Si O Si O O O Si O O Si Si O O Si Si O Si O Si O O O O O O Si O O Si Si O Si O O O O O O O O O Si O Si Si Si Si O O O O O O O O Si Si O O O O Si Si O O Si O O O O Si O O Hf O Hf O O O O O O O Hf Hf O Hf O O O O O O O O O O O Hf O Hf O O O Hf Hf O Hf O Hf O O O O Hf O O O O O Hf Hf Hf O Hf O Hf O O O O O Hf Hf O Hf Hf Hf O Hf O Hf O Ge Be O Ge O O O Ge O O O Ge O Be O O O Be O Be", "tags": "10011010111001110001011000111001110010000001100101111000100010110011111012112111111111122212211122222221211122212221212122211111222121122221112211111111111111111111", "positions_angstrom": [[7.501, 0.433, 10.612], [8.084, 5.656, 6.922], [2.458, 1.23, 8.118], [1.817, 0.418, 12.086], [4.256, 6.355, 10.263], [4.621, 7.228, 5.827], [2.089, 2.899, 10.268], [8.967, 0.831, 7.506], [3.827, 10.648, 17.557], [4.104, 8.456, 11.955], [1.7, 3.133, 11.84], [7.81, 8.662, 7.124], [7.625, 8.585, 8.757], [8.797, 5.536, 11.279], [3.507, 7.056, 11.522], [6.88, 9.52, 9.902], [8.011, 5.58, 8.55], [2.859, 3.557, 6.089], [8.404, 7.239, 6.595], [3.487, 5.581, 14.214], [5.014, 1.647, 7.565], [1.92, 7.142, 11.05], [0.734, 0.438, 10.938], [6.356, 9.006, 6.492], [0.539, 3.223, 8.287], [4.599, 8.04, 8.29], [6.955, 1.869, 11.241], [9.442, 3.898, 9.746], [3.74, 5.995, 12.714], [5.016, 5.669, 6.241], [3.93, 6.607, 8.717], [6.915, 8.617, 11.254], [1.26, 7.375, 9.571], [3.127, 3.55, 12.473], [9.648, 1.973, 6.558], [4.716, 5.544, 7.819], [3.414, 0.594, 11.761], [10.43, 6.488, 9.274], [6.643, 5.344, 6.157], [5.637, 10.237, 9.08], [2.336, 6.854, 8.474], [2.965, 3.714, 7.701], [6.07, 1.26, 8.712], [4.265, 4.196, 14.798], [5.305, 7.484, 15.9], [10.417, 3.417, 6.768], [4.815, 8.59, 6.761], [1.274, 9.372, 14.569], [9.85, 0.458, 8.801], [9.44, 9.065, 10.96], [8.48, 7.864, 13.341], [0.26, 3.854, 12.044], [2.359, 9.805, 15.748], [3.967, 4.629, 5.494], [7.546, 1.38, 8.065], [0.984, 8.976, 9.366], [8.286, 8.883, 12.134], [3.644, 0.997, 6.976], [3.87, 9.921, 6.546], [9.304, 4.615, 6.537], [1.506, 1.804, 12.843], [1.226, 3.705, 5.786], [9.177, 5.517, 9.651], [9.282, 3.934, 11.35], [8.76, 9.914, 6.719], [3.258, 1.998, 5.729], [10.385, 9.974, 9.971], [6.72, 7.132, 15.299], [6.059, 2.335, 9.948], [8.21, 2.794, 11.758], [1.847, 9.589, 13.05], [2.073, 2.758, 8.653], [5.509, 1.451, 15.561], [3.664, 9.651, 21.519], [8.85, 4.346, 18.051], [9.262, 8.482, 19.707], [1.912, 8.536, 21.804], [1.932, 8.328, 19.649], [10.637, 8.23, 17.608], [4.212, 10.542, 13.934], [8.468, 9.136, 15.701], [8.765, 5.879, 19.387], [5.566, 3.006, 19.702], [8.413, 1.459, 15.143], [3.792, 1.71, 19.202], [3.431, 6.812, 19.13], [2.127, 3.039, 19.578], [10.662, 0.623, 22.907], [8.911, 4.721, 23.333], [5.41, 4.72, 23.341], [5.184, 8.199, 19.702], [8.914, 1.915, 23.282], [1.914, 9.975, 23.331], [4.909, 5.493, 19.407], [4.062, 6.81, 15.136], [1.698, 5.656, 19.196], [10.661, 9.651, 21.518], [8.91, 9.973, 23.333], [5.411, 7.164, 23.284], [3.663, 5.871, 22.909], [10.659, 1.874, 21.323], [3.664, 0.62, 22.91], [1.909, 7.165, 23.276], [2.314, 4.501, 17.023], [1.908, 1.916, 23.28], [10.76, 1.646, 19.178], [10.516, 6.923, 19.21], [8.923, 0.563, 19.338], [7.162, 0.621, 22.91], [3.664, 4.401, 21.518], [8.91, 3.285, 21.807], [8.745, 3.113, 19.703], [7.158, 4.402, 21.52], [3.664, 1.874, 21.327], [5.412, 9.972, 23.337], [1.298, 6.422, 16.216], [7.156, 7.125, 21.328], [4.424, 3.091, 17.658], [7.159, 9.652, 21.517], [10.684, 3.302, 18.081], [10.661, 7.123, 21.323], [8.91, 8.536, 21.807], [7.16, 5.87, 22.911], [1.812, 9.524, 17.88], [7.607, 2.674, 17.423], [8.999, 9.481, 17.957], [2.049, 0.545, 19.284], [5.599, 9.379, 18.097], [1.914, 4.723, 23.333], [3.663, 7.124, 21.326], [5.415, 1.915, 23.286], [5.49, 10.964, 19.443], [8.913, 7.162, 23.277], [4.159, 2.055, 13.294], [6.718, 6.598, 19.176], [10.663, 4.399, 21.518], [5.412, 8.534, 21.808], [1.913, 3.285, 21.806], [10.663, 5.871, 22.906], [2.579, 7.535, 17.359], [7.22, 1.656, 19.279], [10.691, 10.747, 17.628], [5.411, 3.284, 21.81], [7.16, 1.876, 21.326], [8.923, 10.391, 14.543], [3.898, 9.766, 12.591], [7.318, 8.271, 18.149], [4.021, 10.701, 15.69], [0.852, 7.885, 14.926], [8.242, 10.335, 12.957], [3.108, 1.907, 15.372], [3.459, 3.438, 16.218], [5.13, 9.162, 16.031], [10.167, 5.728, 17.213], [7.141, 10.724, 17.502], [7.087, 1.504, 16.225], [5.143, 7.196, 17.521], [1.598, 4.146, 18.488], [5.917, 1.906, 12.495], [10.634, 10.504, 14.632], [1.946, 5.42, 14.622], [5.45, 4.198, 18.62], [6.832, 4.924, 18.051], [7.91, 7.898, 14.763]]}, "run_times": ["melt and quench of 2 cells with the learned potential PET-MAD, 64 runs (164 atoms): 3,076 to 6,267 s each on 4 vCPUs (AMD EPYC).", "r²SCAN relaxation, 128 runs (164 atoms): 103 to 547 s each on 16 vCPUs (AMD EPYC, Intel Xeon).", "HSE06 single point, 4 runs (164 atoms): 415 to 1,285 s each on 16 vCPUs (AMD EPYC, Intel Xeon)."]}